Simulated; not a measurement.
{"formula": "CsTl2SbCl6", "space_group": "R3", "property": "effective masses", "method": {"name": "r²SCAN+rVV10 without spin–orbit coupling or phonons, as the bare bands' conductivity masses, averaged over each edge's carriers at 300 K", "program": "The DFT code and BoltzTraP2 26.3.1", "known_error": "In our tests against HSE06 with spin–orbit coupling, r²SCAN's mean masses were 8% off for the electrons of 12 semiconductors and 13% off for the holes of nine, which were mostly too light."}, "notes": ["A carrier's mass is the harmonic mean over directions.", "The distance to the next band is the least at one k-point, among the states within 0.1 eV of the edge.", "Spin–orbit coupling on its heavy atoms can change the masses markedly.", "Coordinates of k are in the reciprocal axes of the conventional cell.", "The remaining notes are on the crystal's structure and ground state.", "Without spin–orbit coupling, the gap in r²SCAN+rVV10 of a halide of Tl or Pb is typically about 10% too narrow.", "With spin–orbit coupling a gap in r²SCAN+rVV10 is usually too narrow, so it needn't be nearer the real one than the gap without."], "caution": "The crystal's structure or ground state is in some doubt; see the notes after the results.", "values": {"electron_mass_mₑ": 1.7, "electron_masses_by_direction_mₑ": {"in the ab plane": 2.0, "along c": 1.4}, "electron_density_of_states_mass_mₑ": 1.7, "effective_density_of_conduction_states_at_300_K_per_cm3": 5.5e+19, "conduction_bottom_at": "zone-boundary point k = (0, 0, 1.5)", "distance_to_the_next_conduction_band_eV": 0.62, "hole_mass_mₑ": 2.2, "hole_masses_by_direction_mₑ": {"in the ab plane": 1.5, "along c": 22}, "hole_density_of_states_mass_mₑ": 2.8, "effective_density_of_valence_states_at_300_K_per_cm3": 1.2e+20, "valence_top_at": "Γ", "distance_to_the_next_valence_band_eV": 0.45}, "structure": {"cell": {"a": 8.157, "c": 17.595}, "sites": [["Cs", "3a", 0, 0, 0], ["Tl", "3a", 0, 0, 0.2373], ["Tl", "3a", 0, 0, 0.765], ["Sb", "3a", 0, 0, 0.5315], ["Cl", "9b", 0.0491, 0.3384, 0.1287], ["Cl", "9b", 0.0956, 0.6769, 0.2904]], "relaxed_in": "r²SCAN+rVV10", "starting_structure": "a calculated one from the Alexandria database"}, "ground_state": {"method": "r²SCAN+rVV10", "program": "dft", "energy_above_hull_meV_per_atom": 81, "magnetic_order": "none"}, "notes_on_the_results": {"notes": ["The remaining notes are on the crystal's structure and ground state.", "The crystal's relaxation moved far from the starting structure."]}, "run_times": {"this_property": ["r²SCAN+rVV10 single point with band energies (10 atoms, 3×3×3 k-mesh, bands at 30 k-points): 22 s on 4 vCPUs (Intel Xeon).", "r²SCAN+rVV10 single point with band energies, 4 runs (10 atoms, 3×3×3 k-mesh): from 15 s (bands at 132 k-points) to 28 s (bands at 320 k-points) on 16 vCPUs (Intel Xeon), summing to 88 s.", "BoltzTraP2, band interpolation and Boltzmann transport (10 atoms, 3 bands, 321 irreducible k-points): 3 s on 4 vCPUs (AMD EPYC).", "Together these used 25 vCPU-minutes."]}}